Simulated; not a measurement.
{"formula": "KMgCl3", "space_group": "Pnma", "property": "orbital make-up of the electronic states", "method": {"name": "r²SCAN, with Löwdin's projections of the states", "program": "our DFT code", "known_error": "In our tests on 61 crystals, our DFT code and VASP agreed within 0.05 eV on a centre and 1 point on a share nine times in ten, but another choice of orbitals often changes a share by 10 to 60% of itself, and typically moves a centre by 0.1 eV, or by 0.3 for an early metal's d and 0.7 for a metal's p."}, "notes": ["Our DFT code projects the states on free atoms' orbitals, made orthogonal by Löwdin's method, and our own script averages over energy, so counts and shares are approximate.", "A shell's centre is the mean energy of the middle 80% of its filled states, over all its element's atoms, and its marks are the means around their 10% and 90% points. Its count includes its share of the bonds, so a formally empty shell has one too.", "Energies are from the valence-band top, and states are counted down to −17 eV. A shell may have gaps between its marks, so its centre is a mean and needn't be a level. Weight in a distant band can pull a mark far out, and the centre too.", "The shares of the highest filled and the lowest empty state are means over any states that are degenerate with them. Those within 0.3 eV can differ, since a flatter band nearby can outweigh that state.", "The remaining notes are on the crystal's structure and ground state.", "The gap of a halide in r²SCAN is typically 25 to 35% too narrow, by our tests."], "caution": "Some of these results are doubtful; see the notes after them.", "values": {"filled_shells": {"K 3p": {"electrons_per_atom": 6.0, "centre_eV": -11.13, "lower_mark_eV": -11.2, "upper_mark_eV": -11.1}, "Cl 3p": {"electrons_per_atom": 5.8, "centre_eV": -1.24, "lower_mark_eV": -2.8, "upper_mark_eV": -0.3}}, "shares_within_0.3_eV_of_the_valence_band_top_percent": {"Cl 3p": 99, "the rest": 1}, "shares_within_0.3_eV_of_the_conduction_band_bottom_percent": {"Cl 3p": 5, "the rest": 95}, "shares_of_the_highest_filled_state_percent": {"Cl 3p": 99, "the rest": 1}, "shares_of_the_lowest_empty_state_percent": {"Cl 3p": 2, "the rest": 98}}, "structure": {"cell": {"a": 7.016, "b": 9.9, "c": 6.936}, "sites": [["K", "4c", 0.0436, 0.25, 0.4894], ["Mg", "4a", 0, 0, 0], ["Cl", "4c", 0.4944, 0.25, 0.5588], ["Cl", "8d", 0.2114, 0.5299, 0.7109]], "relaxed_in": "r²SCAN", "starting_structure": "a calculated one from the Materials Project"}, "ground_state": {"method": "r²SCAN", "program": "our DFT code", "energy_above_hull_meV_per_atom": 9, "magnetic_order": "none"}, "notes_on_the_results": {"notes": ["The highest energy at which K 3p holds most of the states is −11.03 eV, and the next band begins 6.80 eV above that.", "The rest of the states lies in shells that aren't named, such as most elements' outer s, or in no orbital, as between the atoms. At the conduction-band bottom it is so large that the named shells are a poor description. Most metals' empty p shells aren't projected on, so their neighbours' counts and shares take in part of that weight.", "The remaining notes are on the crystal's structure and ground state.", "The crystal lies 9 meV per atom above another structure of this formula, one from Alexandria in space group Pnma too but with its atoms arranged differently."]}, "run_times": {"this_property": ["Our DFT code, r²SCAN single point with density of states (20 atoms, 48 k-points, 384-point k-mesh for the density of states): 33 s on 16 vCPUs (AMD EPYC)."]}}